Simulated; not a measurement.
{"series": "Capture at the levels of Cl_C–F_i in 4H-SiC", "what_changes": "the charge", "about": "These values are gathered from the members' own records, and the series may have further members that aren't given here. A pair of members is compared in the methods that have both. The methods disagree on it if two put it in opposite orders, each by more than any stated margin, and it's otherwise too close to tell if one is within that margin. Signs are counted likewise. A percentage is null where the mean size is within the margin. Agreement between methods doesn't show that they're right.", "quantities": [{"quantity": "the level above the valence band, in eV", "methods_and_checks": ["DFT, in supercells of 120 to 224 sites, with the screened hybrid HSE06, r²SCAN with 1/ε∞ of exact exchange (DD-r²SCAN), the middle-range hybrid HISS and plain r²SCAN. Each has its own band edges and its own curves, along the line between the two charges' minima. A small v is a vacancy. HSE06's levels passed their lab check, missing 55 measured ones, mostly in Si, Ge and GaN, by 0.13 eV on average (10% of the gap), while HISS's and r²SCAN's failed it. HSE06's differences within a host missed by 0.14 eV, nearly their own mean size, its only three in oxides were about 0.4 eV too shallow, and no gate oxide or silicon nitride was checked."], "members": [{"member": "(+2/+1)", "note": "It lies on the quasi-cubic site of C. Its own record has further notes.", "HSE06": 2.27, "DD-r²SCAN": 2.37, "HISS": 2.66, "r²SCAN": 1.79}, {"member": "(+1/0)", "note": "It lies on the hexagonal site of C. Its own record has further notes.", "HSE06": 2.52, "DD-r²SCAN": 2.7, "HISS": 2.94, "r²SCAN": 2.09}, {"member": "(0/-1)", "note": "It lies on the hexagonal site of C. Its own record has further notes.", "HSE06": 2.93, "DD-r²SCAN": 3.0, "HISS": 3.28, "r²SCAN": 2.45}], "agreement": {"margin": 0.03, "all methods": {"on_each_member's_sign": {"agree": 3, "disagree": 0}, "on_each_pair's_order": {"agree": 3, "disagree": 0}}, "DD-r²SCAN against HSE06": {"on_each_member's_sign": {"agree": 3, "disagree": 0}, "on_each_pair's_order": {"agree": 3, "disagree": 0}, "mean_difference": 0.117, "mean_absolute_difference_as_percent_of_the_mean_size": 4.5, "mean_absolute_difference_in_changes_between_members_as_percent_of_their_mean_size": 16.7}, "HISS against HSE06": {"on_each_member's_sign": {"agree": 3, "disagree": 0}, "on_each_pair's_order": {"agree": 3, "disagree": 0}, "mean_difference": 0.387, "mean_absolute_difference_as_percent_of_the_mean_size": 15.0, "mean_absolute_difference_in_changes_between_members_as_percent_of_their_mean_size": 10.6}, "r²SCAN against HSE06": {"on_each_member's_sign": {"agree": 3, "disagree": 0}, "on_each_pair's_order": {"agree": 3, "disagree": 0}, "mean_difference": -0.463, "mean_absolute_difference_as_percent_of_the_mean_size": 18.0, "mean_absolute_difference_in_changes_between_members_as_percent_of_their_mean_size": 7.6}}}, {"quantity": "the mean of the two charges' relaxation energies, in eV", "methods_and_checks": ["DFT, in supercells of 120 to 224 sites, with the screened hybrid HSE06, r²SCAN with 1/ε∞ of exact exchange (DD-r²SCAN), the middle-range hybrid HISS and plain r²SCAN. Each has its own band edges and its own curves, along the line between the two charges' minima. A small v is a vacancy. These missed their lab check: 20 in HSE06, mostly in GaN, were too large by 0.17 eV on average (53% of their mean), as an offset and not a factor, though changes within a host were good to 28%."], "members": [{"member": "(+2/+1)", "note": "It lies on the quasi-cubic site of C. Its own record has further notes.", "HSE06": 0.49, "DD-r²SCAN": 0.6, "HISS": 0.62, "r²SCAN": 0.49}, {"member": "(+1/0)", "note": "It lies on the hexagonal site of C. Its own record has further notes.", "HSE06": 0.34, "DD-r²SCAN": 0.4, "HISS": 0.45, "r²SCAN": 0.3}, {"member": "(0/-1)", "note": "It lies on the hexagonal site of C. Its own record has further notes.", "HSE06": 0.48, "DD-r²SCAN": 0.58, "HISS": 0.63, "r²SCAN": 0.45}], "agreement": {"margin": 0.03, "all methods": {"on_each_member's_sign": {"agree": 3, "disagree": 0}, "on_each_pair's_order": {"disagree": 0}}, "DD-r²SCAN against HSE06": {"on_each_member's_sign": {"agree": 3, "disagree": 0}, "on_each_pair's_order": {"disagree": 0}, "mean_difference": 0.09, "mean_absolute_difference_as_percent_of_the_mean_size": 20.6, "mean_absolute_difference_in_changes_between_members_as_percent_of_their_mean_size": 33.3}, "HISS against HSE06": {"on_each_member's_sign": {"agree": 3, "disagree": 0}, "on_each_pair's_order": {"disagree": 0}, "mean_absolute_difference_as_percent_of_the_mean_size": 29.8, "mean_absolute_difference_in_changes_between_members_as_percent_of_their_mean_size": 26.7}, "r²SCAN against HSE06": {"on_each_member's_sign": {"agree": 3, "disagree": 0}, "on_each_pair's_order": {"disagree": 0}, "mean_difference": -0.0233, "mean_absolute_difference_as_percent_of_the_mean_size": 5.3, "mean_absolute_difference_in_changes_between_members_as_percent_of_their_mean_size": 26.7}}}, {"quantity": "the classical barrier to capturing an electron, in eV, where the level is in the gap and the curves give one under 2.5", "methods_and_checks": ["DFT, in supercells of 120 to 224 sites, with the screened hybrid HSE06, r²SCAN with 1/ε∞ of exact exchange (DD-r²SCAN), the middle-range hybrid HISS and plain r²SCAN. Each has its own band edges and its own curves, along the line between the two charges' minima. A small v is a vacancy. These missed their lab check: half of 16 in HSE06 were 0.12 to 2.3 eV where the measured activation energy is under 0.09, so a high one doesn't show that the real capture is slow."], "members": [{"member": "(+2/+1)", "note": "It lies on the quasi-cubic site of C. Its own record has further notes. HSE06's is not found, as the level stops moving. In HSE06 the carrier moves to other atoms on the way to the conduction band, and the curves follow it."}, {"member": "(+1/0)", "note": "It lies on the hexagonal site of C. Its own record has further notes. HSE06's is not found, as the level stops moving."}, {"member": "(0/-1)", "note": "It lies on the hexagonal site of C. Its own record has further notes. DD-r²SCAN's rests on an extended curve.", "HSE06": 0.05, "DD-r²SCAN": 0.0, "HISS": 0.02, "r²SCAN": 0.06}]}, {"quantity": "the classical barrier to capturing a hole, in eV, where the level is in the gap and the curves give one under 2.5", "methods_and_checks": ["DFT, in supercells of 120 to 224 sites, with the screened hybrid HSE06, r²SCAN with 1/ε∞ of exact exchange (DD-r²SCAN), the middle-range hybrid HISS and plain r²SCAN. Each has its own band edges and its own curves, along the line between the two charges' minima. A small v is a vacancy. These missed their lab check: half of 16 in HSE06 were 0.12 to 2.3 eV where the measured activation energy is under 0.09, so a high one doesn't show that the real capture is slow."], "members": [{"member": "(+2/+1)", "note": "It lies on the quasi-cubic site of C. Its own record has further notes."}, {"member": "(+1/0)", "note": "It lies on the hexagonal site of C. Its own record has further notes. HSE06's, DD-r²SCAN's, HISS's and r²SCAN's rest on an extended curve."}, {"member": "(0/-1)", "note": "It lies on the hexagonal site of C. Its own record has further notes. HSE06's is over 2.5."}]}]}